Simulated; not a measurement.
{"formula": "Ba2AsSe3Br", "space_group": "Pnma", "property": "point defect", "of": {"defect": "Br on Se's site", "site": ["Se", "8d", 0.209, 0.0017, 0.4175]}, "method": {"name": "r²SCAN+rVV10 supercell at one k-point, searched from several starting structures in PBEsol, corrected for its size, and set against HSE06's band edges", "program": "VASP 6.6.1, with our DFT code for the band edges and the permittivity, and pydefect 0.10.1 for the correction"}, "notes": ["Charges from +1 to −1 were calculated, in a supercell of 56 atoms whose images lie 12.3 Å apart. There, at one mean-value k-point, away from Γ, VASP relaxed twelve defect structures with PBEsol, and then, with r²SCAN+rVV10, the best at each charge that the defect held. A relaxation stops, often at its first step in the second functional, once it is predicted to gain under 4 meV more in the first or 8 meV in the second, and that gain is counted. One that runs out of steps may have up to 50 meV left. The size correction (after Kumagai and Oba) uses a static permittivity of 9 to 25 by axis. Of two sites it is on the one that is lowest at a charge of +1, by 0.01 eV in PBEsol. Its other charges were started only there, and on another site its levels may differ.", "Br₂ is taken as no richer than at 1000 K and 1 bar, and all else is at 0 K.", "The remaining notes are on the crystal's structure and ground state.", "The gap in r²SCAN+rVV10 is typically 20 to 30% too narrow, by our tests."], "caution": "Some of these results are doubtful; see the notes after them.", "values": {"host_band_gap_eV": 2.59, "stable_charges": [1, 0, -1], "transition_levels": [{"charges": "+1/0", "above_valence_band_eV": 0.98, "below_conduction_band_eV": 1.61}, {"charges": "0/-1", "above_valence_band_eV": 1.45, "below_conduction_band_eV": 1.15}], "formation_energy_with_fermi_level_at_valence_band_top_eV": {"+1": 0.18, "0": 1.16, "-1": 2.6}, "formation_energy_with_fermi_level_in_mid_gap_eV": 1.16, "growth_for_these_energies": {"favours_the_defect": "most", "chemical_potentials_from_elements_at_0_K_eV": {"Br": -1.55, "Se": -0.37}, "in_equilibrium_with": ["elemental As", "solid BaBr₂ from the Materials Project"]}, "opposite_growth": {"chemical_potentials_from_elements_at_0_K_eV": {"Br": -1.58, "Se": -0.14}, "in_equilibrium_with": ["solid BaSe from the Materials Project", "solid Ba₂As₂Se₅ from the Materials Project", "solid BaSe₃ from the Materials Project"], "adds_to_formation_energy_eV": 0.27}, "unpaired_electrons": {"+1": 0, "0": 1, "-1": 0}, "capture_of_a_carrier": {"charge_before": -1, "captures": "hole", "zero_phonon_line_eV": 1.45, "relaxation_energy_eV": 0.45, "mean_phonon_energy_meV": 19, "huang_rhys_factor": 23.7, "classical_barrier_to_nonradiative_capture_eV": 0.55, "emission_peak_if_radiative_eV": 1.0, "emission_width_at_300_K_eV": 0.37}}, "structure": {"cell": {"a": 12.281, "b": 7.091, "c": 9.993}, "sites": [["Ba", "4c", 0.1291, 0.25, 0.1421], ["Ba", "4c", 0.1592, 0.25, 0.6901], ["As", "4c", 0.4117, 0.25, 0.9715], ["Se", "4c", 0.395, 0.25, 0.2089], ["Se", "8d", 0.209, 0.0017, 0.4175], ["Br", "4c", 0.4479, 0.25, 0.6081]], "relaxed_in": "r²SCAN+rVV10", "starting_structure": "a calculated one from the Open Quantum Materials Database"}, "ground_state": {"method": "r²SCAN+rVV10", "program": "our DFT code", "energy_above_hull_meV_per_atom": 0, "magnetic_order": "none"}, "notes_on_the_results": {"notes": ["Aligned by the mean electrostatic potential, HSE06's valence-band top lies 0.31 eV below r²SCAN+rVV10's, and its conduction-band bottom 0.24 eV above r²SCAN+rVV10's, whose gap is 2.04 eV with the supercell's settings. Unless it is said below, a deep level stays put while those edges move, so its depth changes by that edge's shift.", "At a charge of +1, it has 1 As at 2.60 Å and 3 Ba at 3.39 to 3.44 Å, where Se had 1 As at 2.38 Å and 3 Ba at 3.30 to 3.41 Å. At a charge of 0, with one unpaired electron and 52% of the atoms' spin on one As, it has 4 Ba at 3.25 to 3.46 Å, 1 As at 3.47 Å, 4 Se at 3.48 to 3.77 Å and 1 Br at 3.84 Å, where Se had 1 As at 2.38 Å, 4 Ba at 3.30 to 3.49 Å, 4 Se at 3.52 to 3.65 Å and 1 Br at 3.92 Å, and one As atom has moved 1.1 Å away from the defect's site. At a charge of −1, it has 4 Ba at 3.24 to 3.47 Å, 4 Se at 3.45 to 3.74 Å, 1 As at 3.62 Å and 1 Br at 3.90 Å, where Se had 1 As at 2.38 Å, 4 Ba at 3.30 to 3.49 Å, 4 Se at 3.52 to 3.65 Å and 1 Br at 3.92 Å, and one As atom has moved 1.2 Å away from the defect's site.", "At a charge of −1 the defect can capture a hole from the valence-band top, which frees 1.45 eV. The atoms then move, by 4.7 amu^½ Å in mass-weighted distance, and give 0.45 eV to phonons, so the emission peaks at 1.00 eV. Of that relaxation, 0.12 eV is the correction for the cell's size, mostly for the ions' polarisation beyond it. The motion and its forces are only those within the cell. By the forces that set off that motion, the phonons' mean energy is 19 meV, and so the Huang–Rhys factor is 24. That makes the band 0.22 eV wide at half its height in the cold, and 0.37 eV at 300 K. The two states' parabolas cross 0.55 eV up, which is the classical barrier to capture without light. Any error in HSE06's gap passes into these energies. Stiff modes rule the phonons' mean energy, so the Huang–Rhys factor is a lower bound. In our tests in GaN, this method's emission peaks were 0.15 to 0.9 eV too low.", "Only the nearest neighbours are listed, so longer bonds may be left out. HSE06 often makes so wide a gap too narrow, by a few tenths of an eV or, in the widest, by over 2 eV, so levels may lie further from one edge or both than is given, and one just inside the true gap may be missed. The edges' error also passes into the formation energies of charged states, and of those with a shallow or localised carrier."], "on_the_method": {"known_error": "This sort of defect wasn't checked systematically, but donors' levels deeper than 0.1 eV were 0.4 eV from measured ones on average, and anion vacancies' 0.6 eV; formation energies were 0.5 eV off for Schottky and Frenkel pairs, nearly all in halides, and a like calculation of neutral oxygen vacancies was 0.8 eV off."}}, "run_times": {"this_property": ["Our DFT code, r²SCAN single point (28 atoms, 12 k-points): 19 s on 4 vCPUs (Intel Xeon).", "Our DFT code, r²SCAN single point (28 atoms, 54 k-points): 11 s on 16 vCPUs (AMD EPYC).", "Our DFT code, r²SCAN single point with band energies, 3 runs (28 atoms): from 14 s (24 k-points, bands at 4 k-points) to 52 s (12 k-points, bands at 49 k-points) on 16 vCPUs (Intel Xeon), summing to 99 s.", "Our DFT code, HSE06 single point with band energies (28 atoms, 12 k-points, bands at 3 k-points): 6.1 min on 32 vCPUs (Intel Xeon).", "Our DFT code, r²SCAN DFPT Γ-point phonons, permittivity and Born charges with their ground state (28 atoms, 24 k-points, 72-point k-mesh for the density and further k-points of its own for the field's response): 9.6 min on 16 vCPUs (Intel Xeon).", "Our DFT code, r²SCAN DFPT Γ-point phonons with their ground state (28 atoms, 72 k-points): 7.7 min on 16 vCPUs (Intel Xeon).", "pydefect, finite-size charge corrections, 12 runs: 2 to 3 s each on 4 vCPUs (Intel Xeon), summing to 28 s.", "Its runs, timed or not, include those on the perfect crystal, and any on an element, but not those behind its hull of competing phases."]}}